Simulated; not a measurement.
{"formula": "Cs2Rb3TlI6", "space_group": "C2/m", "property": "Bader charges", "method": {"name": "r²SCAN+rVV10, with Bader's analysis of the density", "program": "our DFT code", "known_error": "In our tests on over 100 crystals, our DFT code's and VASP's mean charges of an element differed by 0.01 e in the median, and by about 0.3 e at most, in perchlorates, where our DFT code's match a calculation with all the electrons."}, "notes": ["Sites are numbered by element in the order of the structure's list, and are given only where an element's atoms differ by 0.05 e or more.", "A Bader charge is not an oxidation state: in a salt it's usually smaller, and in an alloy it also counts how the atoms share the space.", "Our own script averages the atoms' charges, and gives any maximum of the density on a bond between two like atoms of a non-metal or metalloid to those atoms.", "The values leave out spin–orbit coupling.", "The remaining notes are on the crystal's structure and ground state.", "Without spin–orbit coupling, the gap in r²SCAN+rVV10 of a halide of Tl or Pb is typically about 10% too narrow.", "With spin–orbit coupling a gap in r²SCAN+rVV10 is usually too narrow, so it needn't be nearer the real one than the gap without."], "structure": {"cell": {"a": 22.73, "b": 5.2, "c": 10.459, "beta": 103.56}, "sites": [["Cs", "4i", 0.3356, 0, 0.1693], ["Rb", "2a", 0, 0, 0], ["Rb", "4i", 0.3311, 0, 0.6635], ["Tl", "2c", 0, 0, 0.5], ["I", "4i", 0.1622, 0, 0.5707], ["I", "4i", 0.1638, 0, 0.0931], ["I", "4i", 0.495, 0, 0.7373]], "relaxed_in": "r²SCAN+rVV10", "starting_structure": "a calculated one from the Alexandria database"}, "values": {"mean_charges_e": {"Cs": 0.8, "Rb": 0.82, "Tl": 0.62, "I": -0.78}, "charges_of_unlike_sites_e": {"I1": -0.78, "I2": -0.81, "I3": -0.76}, "mean_basin_volumes_Å3": {"Cs": 41.1, "Rb": 31.0, "Tl": 36.9, "I": 62.2}}, "ground_state": {"method": "r²SCAN+rVV10", "program": "our DFT code", "energy_above_hull_meV_per_atom": 27, "magnetic_order": "none"}, "notes_on_the_results": {"notes": ["The basins leave out 3% of the cell, where the density is under 0.001 electrons per bohr³."]}, "run_times": {"this_property": ["Our DFT code, r²SCAN+rVV10 single point with Bader charges (12 atoms, 80 k-points): 25 s on 16 vCPUs (AMD EPYC)."]}}